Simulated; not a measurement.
{"formula": "MgZn2Ti3O8", "space_group": "C2/m", "property": "band gap and magnetic moments under pressure", "method": {"name": "r²SCAN+U (U = 1.4 eV on Ti), from cells of slightly less and more volume with the shape and atoms relaxed, at 0 K", "program": "dft", "known_error": "In our tests of r²SCAN on nine mostly stiff crystals without moments, the gap's dE/d ln V was on average 1.0 eV from the measured one and its dE/dP 7 meV per GPa, though a soft crystal's error per GPa can be many times that, and those tests say nothing of a magnet's slopes."}, "notes": ["The remaining notes are on the crystal's structure and ground state.", "r²SCAN+U can choose the wrong magnetic order, or give one to a crystal that really has none.", "A U can give moments to a compound with one d electron that really has none, as it does the metal SrVO₃, and VO₂, whose ions really pair.", "With a U, an order of the d orbitals can distort a crystal far more than it really does."], "caution": "Some of these results are doubtful; see the notes after them.", "structure": {"cell": {"a": 10.315, "b": 6.004, "c": 5.97, "beta": 124.6}, "sites": [["Mg", "2a", 0, 0, 0], ["Zn", "4i", 0.3775, 0, 0.1325], ["Ti", "2c", 0, 0, 0.5], ["Ti", "4f", 0.25, 0.25, 0.5], ["O", "4i", 0.2374, 0, 0.7284], ["O", "4i", 0.2444, 0, 0.2756], ["O", "8j", 0.0066, 0.2275, 0.2668]], "relaxed_in": "r²SCAN+U (U = 1.4 eV on Ti)", "starting_structure": "a calculated one from the Materials Project"}, "values": {"gap_slope_with_pressure_meV_per_GPa": -11.2, "gap_slope_with_log_volume_eV": 1.92, "least_direct_gap_slope_with_log_volume_eV": null, "log_moment_slope_with_log_volume": 0.68, "hydrostatic_bulk_modulus_GPa": 172}, "ground_state": {"method": "r²SCAN+U", "program": "dft", "energy_above_hull_meV_per_atom": 32, "band_gap_eV": 0.77, "magnetic_order": "antiferromagnetic"}, "notes_on_the_results": {"notes": ["With 2% less and more volume (steps of 0.02 in ln V), and the shape and atoms relaxed, in the same magnetic order, the pressure changes by +3.59 and −3.29 GPa, which is a bulk modulus of 172 GPa. Each 1% of volume changes a by 0.41%, b by 0.29% and c by 0.34%, and the angles too.", "The r²SCAN+U gap changes by −40 meV when squeezed and by +37 meV when stretched, so dE/d ln V is 1.92 eV and dE/dP is −11.2 meV per GPa.", "The least direct gap changes by −42 meV when squeezed and by +16 meV when stretched. Those make no single slope. The squeezed side alone gives a dE/d ln V of 2.09 eV and the stretched side 0.78, and neither counts as a result.", "The integral of the spin density's size, which is 0.14 μB per atom, changes by −1.38% when squeezed and by +1.32% when stretched, so d ln m/d ln V is 0.68.", "The remaining notes are on the crystal's structure and ground state.", "The crystal's relaxation began in space group R-3m with 14 atoms in the primitive cell, and didn't keep that symmetry.", "Learned potentials relaxed some other structures of this formula and put them higher, and DFT didn't calculate them, so one may still be lower."]}, "run_times": {"this_property": ["r²SCAN+U relaxation in a fixed cell, 7 runs (28 atoms, 126 k-points, spin-polarised): from 43 s (2 steps) to 3.0 min (5 steps) on 16 vCPUs (AMD EPYC), summing to 11 min.", "r²SCAN+U single point with band energies, 3 runs (28 atoms, 126 k-points, bands at 81 k-points, spin-polarised): 40 to 57 s each on 16 vCPUs (AMD EPYC), summing to 2.4 min.", "Together these used 3.7 vCPU-hours."]}}